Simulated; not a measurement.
{"step": "Ru(Me-amd)2(CO)2* → Ru(CH3NC(CH3)NCH2)(Me-amd)(CO)2* + H*", "covered_by": "Ru*, 36 in the cell, or 22.3 a nm²", "abbreviations": {"Me-amd": "N,N'-dimethylacetamidinate, C4H9N2"}, "face": "RuAl(100)", "about": "Part of a network of reactions for the thermal atomic layer deposition of RuAl on itself. The slab was cut from the crystal at rev-vdW-DF2's lattice (a = 2.993 Å), and is 8.8 Å thick, with its lowest 57% of atoms held and Al outermost. In rev-vdW-DF2 it had the lowest surface energy of 8 endings of 5 low-index faces that aren't polar, each in its smallest cell, at chemical potentials midway between those of the film's equilibria with its two neighbouring solids. In rev-vdW-DF2's tests of this slab with Cl, CO and an adatom, a finer k-mesh than the energies' moved an energy of adsorption by up to 0.02 eV (0.9%), a wider cell (where the site was the same) by 0.02 eV (0.9%), and more held layers by 0.02 eV (1.2%), where the percentages are of those energies' mean size.", "method": "Plane-wave PAW DFT in our DFT code. rev-vdW-DF2 made the structures and vibrations, from starts that learned potentials proposed, and r²SCAN+rVV10, optB88-vdW and RPBE are single points on those structures. optB88-vdW is close kin to rev-vdW-DF2, so their agreement shows little. RPBE has no dispersion, so it binds large fragments too weakly, to the slab and to each other. A star marks what is adsorbed. Energies are electronic, with no zero-point energy unless they say so. PET-MAD ran with D3 dispersion. The slab is Al72Ru54, with its lowest 72 atoms held, in a cell of 1.61 nm² by 30 Å, with a dipole correction. Its k-mesh is 2×2 shifted for structures and 3×3 for energies, which are extrapolated from a Gaussian smearing of 0.2 eV. Each energy had a search for lower electronic states. rev-vdW-DF2's also tested for a magnet, and the other methods have spin only where it found one. In a bond or a structure the slab's atoms are marked (s) and the layer's (l), and z is from the slab's highest atom under the layer alone. Atoms count as bonded within 1.22 times the sum of their covalent radii plus 0.1 Å, and hollows of different stacking aren't told apart. Wavenumbers are with the slab held still, so by the reduced mass the stretch of a bond to one of its atoms is too low, by up to about half where that atom is much the lighter. The layer is held still too, so the stretch of a heavy atom's bond to one of its light atoms can be several times too low. The layer serves as the surface. Its atoms stay near their places in the lowest arrangement found in which all touch the slab, and none of the slab's moves by over about 1.8 Å. Each energy is taken against that layer alone. Whatever the equation names is added to the whole layer. Whether such a layer would form, or last at a process's temperature, isn't tested here. Each reactant and product is at its lowest found, in a cell of its own with the whole layer.", "the_layer_alone_in_rev-vdW-DF2": {"copies_by_their_bonds": {"Ru to 4 Al and 1 Ru": 18, "Ru to 1 Al": 10, "no bond to the slab": 8}, "contacts_of_bonding_length_between_copies": {"Ru–Ru": 124}}, "search": "The learned potential PET-MAD began 18 scans and 40 guesses with the bonds half made, and refined the lowest. DFT tried 2 of its lowest paths, and a lower one may exist. Moves between sites are taken to be faster than the step.", "known_errors": ["Against 15 barriers of small molecules on Ru, Rh, Ir and NiAl, derived from measurements (three are those of functionals that match molecular beams, one of them RPBE), the mean absolute error was 0.41 eV (46% of the mean size) in rev-vdW-DF2, 0.50 (55%) in r²SCAN+rVV10, 0.35 (39%) in optB88-vdW and 0.16 (18%) in RPBE. On average rev-vdW-DF2 put the 7 from the gas 0.56 eV (77%) too low, the 5 splittings on the surface 0.29 eV (31%) too low and the 3 recombinations 0.28 eV (22%) too high. In rev-vdW-DF2, 29 differences between them of over 0.2 eV (0.87 on average) were 58% off, and 86% had the right sign. So rev-vdW-DF2 missed our pass mark (0.2 eV and 25%, with differences under 50% off and 85% right in sign). RPBE met it. Trends between faces are barely tested. No measured case had a halogen, a precursor or a large ligand, or was on Mo or a silicide.", "In all 26 whole reactions that were checked against tabulated enthalpies (of metal halides, carbonyls and RuO₄), all four methods put the way from the gaseous precursor to the film too far uphill, by a mean 1.6 to 1.9 eV a molecule (47% to 57% of the mean size). Their spread doesn't show this error, and how it's shared among the steps is unknown.", "That check is of clean faces. Among spectators only two values were checked, water's binding among O on Ru and CO's barrier to burning among O on Rh (with 0.44 of a layer, against the measured 0.5), and the mean absolute error was 0.18 eV (20% of the mean size) in rev-vdW-DF2, 0.33 (37%) in r²SCAN+rVV10, 0.18 (21%) in optB88-vdW and 0.27 (30%) in RPBE. These are too few for a pass.", "A lower arrangement may exist. A fragment that is no step's reactant has seldom had such a start.", "Of 161 random states and tops on covered faces, a search twice as long from another seed found one lower by over 0.1 eV for 29 (18%), by 1.12 eV at most, and only a higher one for 25. It found one for 1 of the 2 that had none.", "In 14 random cases with no spin in the narrower cells, VASP's r²SCAN+rVV10 gave the saddles' heights over their two ends within 0.008 eV of this program's on average (1.0% of their mean size), and 0.04 eV at worst."], "outcome": "The top is a saddle that was converged on DFT's forces, with a negative curvature along its mode. DFT relaxations from its two sides gave the structures before and after it. Those could stop at 0.05 eV/Å, so either may be a shelf and no true minimum.", "top_above_the_reactants_eV": {"covered": {"rev-vdW-DF2": 0.55, "r²SCAN+rVV10": 0.53, "optB88-vdW": 0.54, "RPBE": 0.28, "range": "0.27 eV, 57% of their mean size (0.02 eV without RPBE)"}, "clean": {"rev-vdW-DF2": 1.59, "r²SCAN+rVV10": 1.66, "optB88-vdW": 1.7, "RPBE": 1.6}}, "top_above_the_free_molecule_eV": {"covered": {"rev-vdW-DF2": -6.16, "r²SCAN+rVV10": -6.39, "optB88-vdW": -6.0, "RPBE": -2.59, "range": "3.80 eV, 72% of their mean size (0.39 eV without RPBE)", "signs": "agree"}, "clean": {"rev-vdW-DF2": -0.6, "r²SCAN+rVV10": -0.57, "optB88-vdW": -0.73, "RPBE": 1.53}}, "rise_of_the_top_from_the_clean_face_eV": {"rev-vdW-DF2": -5.57, "r²SCAN+rVV10": -5.82, "optB88-vdW": -5.28, "RPBE": -4.12, "range": "1.70 eV, 33% of their mean size (0.54 eV without RPBE)", "signs": "agree"}, "rates": {"about": "By transition-state theory, at kT/h over the highest in free energy of the top and the two sides, with no tunnelling, diffusion or count of equivalent paths. Where two fragments meet, a constant is per site, and is to be multiplied by both coverages. The adsorbate's atoms vibrate harmonically on a rigid slab, with imaginary modes and those under 50 cm⁻¹ raised to that, which understates the entropy of what is loosely bound. They leave out the layer's own vibrations and the entropy of its arrangements. The products apart have no energy here, so no rise to them is counted.", "°C": [200, 300, 400], "forward": {"rev-vdW-DF2_zero_point_change_to_the_top_eV": -0.15, "rev-vdW-DF2_prefactor_over_the_top_at_300_°C_per_s": "1.6e+13", "log10_rate_constant_per_s": {"rev-vdW-DF2": [8.8, 9.6, 10.2], "r²SCAN+rVV10": [9.1, 9.8, 10.4], "optB88-vdW": [9.0, 9.8, 10.3], "RPBE": [11.7, 12.0, 12.3], "range": [2.9, 2.4, 2.1], "range_without_RPBE": [0.3, 0.2, 0.2]}}, "from_the_gas": {"about": "Of an ideal gas that is trapped at every collision, and then either leaves or takes this step, on 15 sites a nm².", "collisions_per_site_and_s_at_10_Pa": [4500.0, 4100.0, 3700.0], "log10_chance_per_collision": {"rev-vdW-DF2": [0.0, 0.0, 0.0], "r²SCAN+rVV10": [0.0, 0.0, 0.0], "optB88-vdW": [0.0, 0.0, 0.0], "RPBE": [0.0, 0.0, 0.0], "range": [0.0, 0.0, 0.0], "range_without_RPBE": [0.0, 0.0, 0.0]}}}, "in_rev-vdW-DF2": {"apart": {"Ru(Me-amd)2(CO)2*": "Ru to 4 Ru; N to 1 Ru (×2); N to 2 Ru (×2); C to 1 Ru (×2)"}, "along_the_path": {"before": {"eV_against_the_top_on_the_structures_mesh": -0.31, "parting_C2–H4_Å": 1.1, "bonded": "Ru to 2 Ru; N to 1 Ru (×4); C to 1 Ru (×2); O to 1 Ru"}, "top": {"eV_against_the_top_on_the_structures_mesh": 0.0, "parting_C2–H4_Å": 1.43, "bonded": "Ru to 2 Ru; C to 1 Ru (×3); H to 1 Ru; N to 1 Ru (×4); O to 1 Ru"}, "after": {"eV_against_the_top_on_the_structures_mesh": -0.7, "parting_C2–H4_Å": 2.79, "bonded": "Ru to 2 Ru; C to 1 Ru (×3); H to 3 Ru; N to 1 Ru (×4); O to 1 Ru"}}, "at_the_top": {"bonds_to_the_slab_Å": {"Ru1–Ru(l)": [2.84, 2.86], "C2–Ru(l)": [2.31], "H4–Ru(l)": [1.73], "N6–Ru(l)": [2.09], "N12–Ru(l)": [2.06], "N21–Ru(l)": [2.02], "C22–Ru(l)": [2.27], "N27–Ru(l)": [2.06], "C32–Ru(l)": [2.01], "O33–Ru(l)": [2.18]}, "own_bonds_Å": {"Ru1–N6": 2.22, "C2–N6": 1.47, "N6–C7": 1.42, "C7–C8": 1.5, "C7–N12": 1.31, "N12–C13": 1.47, "Ru1–N21": 2.32, "C17–N21": 1.47, "N21–C22": 1.43, "C22–C23": 1.5, "Ru1–N27": 2.1, "C22–N27": 1.41, "N27–C28": 1.47, "Ru1–C32": 1.94, "C32–O33": 1.25, "Ru1–C34": 1.85, "C34–O35": 1.17}, "bader_charge_e": -1.08, "bader_charges_e": {"Ru1": 0.84, "C2": 0.15, "N6": -1.0, "C7": 0.95, "C8": 0.02, "N12": -1.11, "C13": 0.29, "C17": 0.32, "N21": -1.02, "C22": 0.58, "C23": 0.02, "N27": -1.01, "C28": 0.33, "C32": 0.49, "O33": -1.1, "C34": 0.84, "O35": -1.14}, "work_function_eV": {"the_layer_alone": 5.03, "with_it": 4.11}, "moment_of_the_cell_μB": {"the_layer_alone": 4.89, "with_it": 2.03}, "wavenumbers_cm-1": "857i 53 68 74 81 93 102 115 135 139 144 152 164 175 191 211 221 228 231 242 248 268 286 290 298 314 316 337 340 358 392 411 425 436 464 483 502 505 508 535 556 589 610 624 645 709 731 781 837 880 929 979 996 1002 1015 1043 1071 1076 1091 1096 1101 1105 1121 1127 1183 1211 1246 1288 1347 1349 1376 1383 1386 1391 1406 1409 1411 1415 1417 1423 1427 1430 1431 1440 1443 1521 1707 1907 2889 2898 2912 2920 2939 2945 2960 2968 2975 2985 2991 3016 3019 3022 3030 3030 3075", "structure_Å": "Ru1 0.00 0.00 5.36; C2 0.63 3.19 5.09; H3 0.39 3.93 5.87; H4 0.35 4.25 4.17; H5 1.62 2.78 5.30; N6 -0.42 2.15 5.01; C7 -1.58 2.57 5.71; C8 -1.46 2.75 7.20; H9 -1.79 3.75 7.50; H10 -0.43 2.58 7.53; H11 -2.09 2.02 7.73; N12 -2.68 2.86 5.07; C13 -3.86 3.23 5.88; H14 -4.02 2.51 6.70; H15 -4.74 3.23 5.24; H16 -3.73 4.23 6.31; C17 -3.24 -0.79 6.04; H18 -2.95 -0.86 7.11; H19 -4.06 -1.50 5.84; H20 -3.63 0.22 5.84; N21 -2.08 -1.01 5.18; C22 -1.44 -2.29 5.21; C23 -2.11 -3.47 5.84; H24 -3.13 -3.60 5.44; H25 -2.18 -3.34 6.94; H26 -1.56 -4.40 5.63; N27 -0.04 -2.09 5.29; C28 0.80 -2.96 6.11; H29 0.64 -4.02 5.88; H30 0.58 -2.78 7.18; H31 1.85 -2.71 5.91; C32 1.84 0.34 4.87; O33 2.87 1.00 5.17; C34 0.23 0.07 7.20; O35 0.47 0.14 8.34; Ru(l) -0.52 1.51 3.02; Ru(l) 1.60 -0.46 3.04; Ru(l) 1.37 3.58 2.94; Ru(l) -2.80 3.22 3.04; Ru(l) -2.33 -0.73 3.20; Ru(l) -0.25 -2.50 3.28; Ru(l) 3.46 1.53 3.14"}}, "notes": ["Ru(Me-amd)2(CO)2* is bound differently on the clean face (Ru to 1 Al; N to 1 Al; O to 1 Al (×2); C to 1 Al), so the two faces' values are of unlike states.", "The two faces' tops are bound in unlike ways, so their difference includes a change of path."], "doubts": ["Some of these results are doubtful; see the notes after them."], "notes_on_the_results": {"doubts": ["Ru(Me-amd)2(CO)2* has a moment in r²SCAN+rVV10 that differs from rev-vdW-DF2's by over 2 μB, so that energy may include the slab's own magnetism.", "In rev-vdW-DF2 1 of 5 starts of Ru(Me-amd)2(CO)2* didn't stay as they were. The lowest of those became Ru(Me-amd)(CO)2* + Me-amd*, 0.25 eV below the given state, which may be short-lived.", "The top has a moment in r²SCAN+rVV10 that differs from rev-vdW-DF2's by over 2 μB, so that energy may include the slab's own magnetism.", "The layer alone has a moment in r²SCAN+rVV10 and RPBE that differs from rev-vdW-DF2's by over 2 μB, so that energy may include the slab's own magnetism."]}, "run_times": ["a search for a fragment's layers with the learned potential PET-MAD (164 atoms): 3,886 s on 16 vCPUs (AMD EPYC).", "anneals by molecular dynamics, and relaxations with a learned potential, and not DFT (162 atoms): 92 s on one shared H100.", "relaxations with a learned potential, and not DFT (162 atoms): 1 s on one shared H100.", "rev-vdW-DF2 relaxation of a slab in our DFT code, 3 runs (162 atoms): 983 to 1,100 s each on 16 vCPUs (AMD EPYC, Intel Xeon).", "rev-vdW-DF2 single point on a slab in our DFT code, with a search for lower electronic states, 3 runs (162 to 197 atoms): 1,072 to 6,547 s each on 32 vCPUs (AMD EPYC, Intel Xeon).", "a search for a fragment's poses with the learned potential PET-MAD (197 atoms): 2,794 s on 16 vCPUs (AMD EPYC).", "a search for a step's saddles with the learned potential PET-MAD (197 atoms): 2,184 s on 16 vCPUs (Intel Xeon).", "rev-vdW-DF2 search for a saddle and its ends in our DFT code, with the learned potential PET-MAD choosing the steps (197 atoms): 16,605 s on 16 vCPUs (Intel Xeon).", "r²SCAN+rVV10 single point on a slab in our DFT code, with a search for lower electronic states, 2 runs (162 to 197 atoms): 793 to 1,286 s each on 32 vCPUs (AMD EPYC).", "optB88-vdW single point on a slab in our DFT code, with a search for lower electronic states, 2 runs (162 to 197 atoms): 394 to 782 s each on 32 vCPUs (AMD EPYC).", "RPBE single point on a slab in our DFT code, with a search for lower electronic states, 2 runs (162 to 197 atoms): 288 to 1,764 s each on 32 vCPUs (AMD EPYC).", "rev-vdW-DF2 single point on a slab in our DFT code, with a search for lower electronic states (162 atoms): 804 s on 16 vCPUs (Intel Xeon).", "rev-vdW-DF2 force constants of an adsorbate by finite differences in our DFT code, 6 runs (197 atoms): 2,941 to 14,590 s each on 16 vCPUs (AMD EPYC, Intel Xeon)."]}